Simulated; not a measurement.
{"formula": "FeTaTe3", "space_group": "P2_1/m", "property": "electronic permittivity and Born charges", "method": {"name": "HSE06 perturbation theory, with the ions held, on the structure from r²SCAN+rVV10, in its magnetic order", "program": "dft", "known_error": "In our tests of HSE06 on 15 magnetic insulators, beside four in which it gave no value or didn't finish, the electronic permittivity was typically 6% from the measured one, and no crystal's mean error was much over 10%, except in two compounds of Eu, whose values were 20 and 51% too high, but no tested crystal was made of layers or chains or had a moment on a 4d or 5d metal."}, "notes": ["The structure's stability wasn't tested in HSE06.", "The remaining notes are on the crystal's structure and ground state.", "r²SCAN's large moments can open a gap in a chalcogenide or pnictide of Fe, Co or Ni that is really a metal, as FeSe is, though a real gap may also be over twice as wide.", "r²SCAN+rVV10 can choose the wrong magnetic order, or give one to a crystal that really has none."], "caution": "Some of these results are doubtful; see the notes after them.", "structure": {"cell": {"a": 7.625, "b": 3.692, "c": 10.415, "beta": 114.09}, "sites": [["Fe", "2e", 0.0342, 0.25, 0.402], ["Ta", "2e", 0.9607, 0.25, 0.8008], ["Te", "2e", 0.2285, 0.25, 0.6783], ["Te", "2e", 0.3239, 0.25, 0.3387], ["Te", "2e", 0.7865, 0.25, 0.0005]], "relaxed_in": "r²SCAN+rVV10", "starting_structure": "a calculated one from the Materials Project"}, "values": {"electronic_permittivity": null, "refractive_index": null, "principal_refractive_indices": null, "birefringence": null, "reflectance_below_the_gap": null, "electronic_polarisability_Å3_per_formula_unit": null, "electronic_permittivity_tensor": null, "born_charges_e": null}, "ground_state": {"method": "r²SCAN+rVV10", "program": "dft", "energy_above_hull_meV_per_atom": 0, "magnetic_order": "antiferromagnetic"}, "notes_on_the_results": {"notes": ["The numbers that follow are only as calculated, and are too unsure to count as results. The response to a field didn't converge with the k-points of our usual mesh, and a run on a finer one gave no result.", "Electronic permittivity ε∞, with the ions held: 38.29 along b, and from 9.43 to 16.29 in the plane of a and c, with a mean of 21.34. Well below the gap and above the vibrations, the mean gives a refractive index of 4.619, and the birefringence is 3.117. Light that passes straight through the layers has indices of 4.030 and 6.188, which differ by 2.157.", "Born charges in e, as means over directions: Fe +0.06 (principal values −0.98, +0.05 and +1.11), Ta +1.03 (principal values +0.08, +0.99 and +2.03), Te1 −0.86 (principal values −2.21, −0.23 and −0.14), Te2 +0.11 (principal values −0.29, +0.21 and +0.41), Te3 −0.34 (principal values −1.22, −0.43 and +0.63).", "Where the gap without exact exchange is narrow or closed, as it is here, HSE06's electronic permittivity can be far off.", "Spin–orbit coupling closes the gap in r²SCAN+rVV10, so these values, which leave it out, may be far off."]}, "run_times": {"this_property": ["HSE06 single point (10 atoms, 36 k-points, spin-polarised): 70 s on 16 vCPUs (AMD EPYC).", "HSE06 DFPT permittivity and Born charges with their ground state (10 atoms, 36 k-points, spin-polarised): 73 min on 32 vCPUs (AMD EPYC).", "PBEsol+U single point, 9 runs (10 atoms, spin-polarised): from 10 s (18 k-points, light settings) to 55 s (144 k-points) on 4 vCPUs (AMD EPYC), summing to 3.1 min.", "PBEsol+U search for the lowest filling of the orbitals, 2 runs (10 atoms, 12 k-points, spin-polarised, light settings): 12 to 28 s each on 4 vCPUs (AMD EPYC).", "PBEsol+U single point with band energies, 4 runs (10 atoms, 144 k-points, spin-polarised): from 24 s (bands at 41 k-points) to 77 s (bands at 55 k-points) on 16 vCPUs, summing to 3.2 min.", "HSE06 DFPT permittivity and Born charges with their ground state, unfinished (10 atoms, 150 k-points, spin-polarised): 10 h on 32 vCPUs (AMD EPYC).", "Together these used 360 vCPU-hours."]}}